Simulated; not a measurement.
{"material": "Ni(001) on WO₃(001) (monoclinic tungsten trioxide structure)", "family": "metal films on oxides and halides", "design": {"metal": "Ni(001)", "substrate": "WO3(001)"}, "interface": "Ni(001) on WO₃(001) (monoclinic tungsten trioxide structure)", "metal_structure": "fcc", "model": "A clean film on a clean face, at 0 K. It is strained to a common cell with at least six of its atoms to a layer, and never to a smaller one or a multiple of that, even where the two lattices match, so it usually meets the face at many different sites. The work of adhesion is the work to part them, or twice the metal's surface energy if that is less. The contact angle follows from it by the Young–Dupré equation.", "method": "r²SCAN+rVV10 with PAW at 450 eV, in the DFT code. The learned potential PET-MAD searched for the face's reconstruction and the film's placing, and DFT relaxed the lowest that it found, with the ceramic's lower half held and the film's outer layers rigid. There is no dipole correction. Each material's crystal and surface energy, and an insulator's band edges, were calculated once beforehand, and aren't among this design's timed runs.", "check_against_measurements": {"summary": "The work of adhesion was compared with published wetting, mostly read at second hand (Harding 1970, Ogino 1973, Li 1992, Gladkikh 2015, and others). Nearly all is of liquid drops, whose works were divided by 0.78, the median ratio of the liquids' measured tensions to the calculated surface energies. On 46 pairs, changes were 0.73 J/m² off, against 0.84 for predicting none, but changes of substrate alone were no better than predicting none, and Fe, Co and Ni on silica came out about 1 J/m² too low. So the least change is supported only for a change of metal. A single contact angle, fitted to all pairs, does better, at 0.60. Pairs that reacted in the laboratory were left out, though some are allowed here, such as Ti on MgO. The angle was not scored, and the height and the barrier are unchecked. Three pairs that were found later, on Y₂O₃ and BaTiO₃, were missed by 0.4 to 0.6 J/m², and leave those figures nearly as they are. Only 16 of the listed crystals were compared, so the rest are unchecked, as are films of Sb, Bi and compounds.", "properties": {"work of adhesion": {"bar": "missed, with an error in a change of 0.73 J/m² where at most 0.45 was allowed, and 73% of signs right where 80% were needed", "least_change_taken_as_resolved": "0.8 J/m²"}}, "failed": {"a work of adhesion's change between two substrates": "an error in a change of 0.68 J/m², against a bar of 0.45 and 0.60 for predicting no change"}}, "warnings": ["A barrier below about 1 eV may be no barrier at all, since r²SCAN's Fermi level stops near its own conduction edge, which lies up to 0.8 eV below HSE06's.", "The pair was screened for reactions by a potential with no spin, which can miss this metal's.", "There is no Hubbard U, and no spin unless the metal is a magnet, so electrons that pass to the oxide's cations are poorly described."], "work_of_adhesion_J_per_m2": 1.16, "work_to_part_J_per_m2": 1.16, "work_to_part_before_sides_relax_J_per_m2": 1.68, "work_to_part_by_PET_MAD_J_per_m2": 0.77, "given_back_as_sides_relax_J_per_m2": {"film": 0.05, "ceramic": 0.47}, "contact_angle_degrees": 127, "metal_surface_energy_J_per_m2": 2.91, "ceramic_surface_energy_mean_of_both_faces_J_per_m2": 0.64, "first_layer_above_highest_ceramic_atom_angstrom": 1.46, "first_layer_to_nearest_ceramic_atom": {"Ni–O": {"least_angstrom": 1.89, "mean_angstrom": 2.62, "film_atoms": 9, "film_atoms_near_the_least": 4, "near_means_within_angstrom": 0.35}, "Ni–W": {"least_angstrom": 3.4, "mean_angstrom": 3.81, "film_atoms": 9, "film_atoms_near_the_least": 4, "near_means_within_angstrom": 0.35}}, "in_the_top_angstrom_of_a_cell_of_the_bare_face": "2 O", "area_angstrom2": 54.1, "film_principal_strains": [0.0108, -0.0104], "angle_as_laid_between_film_shortest_in_plane_bond_and_face_shortest_repeat_degrees": 0.0, "k_mesh": [4, 4, 1], "electron_barrier_with_HSE06_edges_eV": 0.25, "ceramic_HSE06_gap_on_its_mesh_eV": 3.1, "barrier_range_over_the_middle_atoms_eV": 0.41, "barrier_definition": "The bulk's HSE06 conduction edge, lined up on the electrostatic potential at the slab's middle atoms, less the slab's r²SCAN+rVV10 Fermi level. The range is the span of those atoms' line-ups. That span is between single sites of a thin, relaxed slab, and isn't the mean's error. In 173 test designs the innermost atoms alone moved the mean by at most about 0.25 eV.", "bulk_HSE06_and_r2SCAN_edges_seconds_on_16_CPUs": 1172, "crystals": ["WO₃ is indexed in P21/c, with a = 7.277 Å, b = 7.432 Å, c = 10.402 Å, β = 132.9°, as DFT relaxed it. It started from the Crystallography Open Database's entry 2106382, which PET-MAD relaxed first."], "structure_relaxed_by_PET_MAD": {"cell_angstrom": [[7.277, 0.0, 0.0], [0.0, 7.432, 0.0], [0.0, 0.0, 33.458]], "elements": ["O", "O", "O", "O", "O", "W", "W", "O", "O", "W", "W", "O", "O", "O", "O", "O", "O", "O", "O", "O", "O", "W", "W", "O", "O", "W", "W", "O", "O", "O", "O", "O", "O", "O", "O", "O", "O", "W", "W", "O", "O", "W", "W", "O", "O", "O", "O", "O", "O", "O", "O", "O", "O", "W", "W", "O", "O", "W", "W", "O", "O", "O", "O", "O", "Ni", "Ni", "Ni", "Ni", "Ni", "Ni", "Ni", "Ni", "Ni", "Ni", "Ni", "Ni", "Ni", "Ni", "Ni", "Ni", "Ni", "Ni", "Ni", "Ni", "Ni", "Ni", "Ni", "Ni", "Ni", "Ni", "Ni", "Ni", "Ni", "Ni", "Ni", "Ni", "Ni", "Ni", "Ni", "Ni"], "positions_angstrom": [[2.496, 3.862, 5.516], [5.544, 0.292, 5.5], [6.014, 5.604, 7.262], [0.443, 0.199, 7.166], [0.349, 3.53, 7.195], [5.916, 3.893, 7.898], [2.147, 7.356, 7.901], [2.436, 1.771, 7.266], [1.993, 5.554, 7.687], [2.249, 3.606, 7.164], [5.81, 0.164, 7.158], [4.001, 7.247, 7.718], [4.058, 3.915, 7.767], [5.695, 1.956, 7.661], [6.216, 4.09, 9.584], [1.895, 0.189, 9.588], [6.154, 7.292, 9.467], [1.942, 3.378, 9.484], [2.492, 5.518, 11.187], [4.108, 3.466, 11.165], [4.07, 0.284, 11.188], [2.287, 7.246, 11.736], [5.888, 3.876, 11.767], [6.212, 1.935, 11.24], [5.605, 5.664, 11.728], [5.929, 0.155, 11.164], [2.243, 3.537, 11.184], [0.48, 4.001, 11.773], [0.415, 7.172, 11.783], [2.046, 1.812, 11.741], [2.609, 7.055, 13.41], [5.633, 3.508, 13.427], [2.61, 3.924, 13.506], [5.634, 0.377, 13.523], [6.19, 5.578, 15.209], [0.564, 0.216, 15.164], [0.477, 3.411, 15.175], [5.97, 3.848, 15.692], [2.343, 7.252, 15.712], [2.625, 1.743, 15.221], [2.044, 5.479, 15.671], [2.335, 3.537, 15.148], [5.974, 0.154, 15.177], [4.181, 7.12, 15.724], [4.131, 3.925, 15.749], [5.766, 1.875, 15.75], [6.244, 3.981, 17.462], [2.136, 0.084, 17.476], [6.323, 7.187, 17.32], [2.077, 3.355, 17.336], [2.634, 5.469, 19.212], [4.196, 3.436, 19.246], [4.247, 0.233, 19.231], [2.417, 7.258, 19.524], [6.028, 3.806, 19.512], [6.322, 1.856, 19.17], [5.751, 5.624, 19.582], [6.097, 0.049, 18.996], [2.337, 3.518, 19.025], [0.641, 3.968, 19.648], [0.516, 7.14, 19.688], [2.161, 1.796, 19.609], [2.584, 7.17, 21.344], [5.95, 3.525, 21.32], [9.646, 10.9, 22.802], [9.686, 8.463, 22.738], [9.686, 13.328, 22.739], [7.25, 10.898, 22.729], [7.23, 8.396, 22.862], [7.238, 13.409, 22.866], [12.018, 10.889, 22.747], [12.135, 8.399, 22.876], [12.132, 13.403, 22.874], [10.876, 12.132, 24.481], [10.874, 9.668, 24.48], [10.876, 7.183, 24.514], [8.459, 12.135, 24.469], [8.458, 9.666, 24.466], [8.478, 7.185, 24.506], [6.032, 12.124, 24.508], [6.032, 9.675, 24.51], [6.041, 7.184, 24.542], [9.67, 10.899, 26.225], [9.67, 8.422, 26.225], [9.67, 13.377, 26.225], [7.245, 10.899, 26.225], [7.245, 8.422, 26.225], [7.245, 13.377, 26.225], [12.096, 10.899, 26.225], [12.096, 8.422, 26.225], [12.096, 13.377, 26.225], [10.883, 12.138, 27.958], [10.883, 9.66, 27.958], [10.883, 7.183, 27.958], [8.458, 12.138, 27.958], [8.458, 9.66, 27.958], [8.458, 7.183, 27.958], [6.032, 12.138, 27.958], [6.032, 9.66, 27.958], [6.032, 7.183, 27.958]]}, "structure_relaxed_by_DFT": {"cell_angstrom": [[7.277, 0.0, 0.0], [0.0, 7.432, 0.0], [0.0, 0.0, 33.458]], "elements": ["O", "O", "O", "O", "O", "W", "W", "O", "O", "W", "W", "O", "O", "O", "O", "O", "O", "O", "O", "O", "O", "W", "W", "O", "O", "W", "W", "O", "O", "O", "O", "O", "O", "O", "O", "O", "O", "W", "W", "O", "O", "W", "W", "O", "O", "O", "O", "O", "O", "O", "O", "O", "O", "W", "W", "O", "O", "W", "W", "O", "O", "O", "O", "O", "Ni", "Ni", "Ni", "Ni", "Ni", "Ni", "Ni", "Ni", "Ni", "Ni", "Ni", "Ni", "Ni", "Ni", "Ni", "Ni", "Ni", "Ni", "Ni", "Ni", "Ni", "Ni", "Ni", "Ni", "Ni", "Ni", "Ni", "Ni", "Ni", "Ni", "Ni", "Ni", "Ni", "Ni", "Ni", "Ni"], "positions_angstrom": [[2.496, 3.862, 5.516], [5.544, 0.292, 5.5], [6.014, 5.604, 7.262], [0.443, 0.199, 7.166], [0.349, 3.53, 7.195], [5.916, 3.893, 7.898], [2.147, 7.356, 7.901], [2.436, 1.771, 7.266], [1.993, 5.554, 7.687], [2.249, 3.606, 7.164], [5.81, 0.164, 7.158], [4.001, 7.247, 7.718], [4.058, 3.915, 7.767], [5.695, 1.956, 7.661], [6.216, 4.09, 9.584], [1.895, 0.189, 9.588], [6.154, 7.292, 9.467], [1.942, 3.378, 9.484], [2.492, 5.518, 11.187], [4.108, 3.466, 11.165], [4.07, 0.284, 11.188], [2.287, 7.246, 11.736], [5.888, 3.876, 11.767], [6.212, 1.935, 11.24], [5.605, 5.664, 11.728], [5.929, 0.155, 11.164], [2.243, 3.537, 11.184], [0.48, 4.001, 11.773], [0.415, 7.172, 11.783], [2.046, 1.812, 11.741], [2.609, 7.055, 13.41], [5.633, 3.508, 13.427], [2.61, 3.924, 13.506], [5.634, 0.377, 13.523], [6.193, 5.593, 15.194], [0.56, 0.253, 15.147], [0.488, 3.441, 15.155], [5.996, 3.831, 15.71], [2.32, 7.32, 15.734], [2.63, 1.778, 15.244], [2.049, 5.518, 15.664], [2.356, 3.601, 15.166], [5.959, 0.13, 15.183], [4.17, 7.157, 15.743], [4.143, 3.963, 15.759], [5.768, 1.897, 15.74], [6.296, 3.992, 17.462], [2.093, 0.138, 17.487], [6.358, 7.202, 17.324], [2.055, 3.4, 17.34], [2.647, 5.514, 19.184], [4.216, 3.449, 19.196], [4.263, 0.263, 19.2], [2.424, 7.343, 19.538], [6.055, 3.768, 19.516], [6.348, 1.859, 19.192], [5.769, 5.628, 19.567], [6.107, 0.019, 19.01], [2.36, 3.602, 19.02], [0.654, 3.992, 19.678], [0.535, 7.163, 19.733], [2.18, 1.841, 19.612], [2.64, 7.186, 21.328], [5.918, 3.542, 21.305], [9.636, 10.909, 22.821], [9.663, 8.498, 22.739], [9.664, 13.314, 22.728], [7.257, 10.901, 22.728], [7.225, 8.417, 22.833], [7.231, 13.409, 22.829], [11.983, 10.904, 22.749], [12.109, 8.425, 22.845], [12.108, 13.404, 22.838], [10.872, 12.153, 24.492], [10.87, 9.666, 24.495], [10.867, 7.191, 24.49], [8.436, 12.155, 24.477], [8.436, 9.664, 24.479], [8.461, 7.191, 24.484], [6.018, 12.14, 24.485], [6.018, 9.68, 24.488], [6.026, 7.19, 24.51], [9.658, 10.908, 26.248], [9.658, 8.431, 26.248], [9.658, 13.386, 26.248], [7.232, 10.908, 26.248], [7.232, 8.431, 26.248], [7.232, 13.386, 26.248], [12.084, 10.908, 26.248], [12.084, 8.431, 26.248], [12.084, 13.386, 26.248], [10.871, 12.147, 27.982], [10.871, 9.67, 27.982], [10.871, 7.192, 27.982], [8.445, 12.147, 27.982], [8.445, 9.67, 27.982], [8.445, 7.192, 27.982], [6.02, 12.147, 27.982], [6.02, 9.67, 27.982], [6.02, 7.192, 27.982]]}, "run_times": ["search of a film's placings with PET-MAD (100 atoms): 149 s on 16 vCPUs (AMD EPYC).", "r²SCAN+rVV10 relaxation of a slab, 5 runs (36 to 100 atoms): 74 to 798 s each on 16 vCPUs (AMD EPYC, Intel Xeon).", "r²SCAN+rVV10 levels of a slab (100 atoms): 311 s on 16 vCPUs (AMD EPYC)."]}